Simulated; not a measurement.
{"material": "GaN with Zn on 12.5% of the cation sites and Mo on 4.17% of the cation sites, stress-free", "series": ["GaN with 3n Zn on cation sites and n Mo on cation sites, in a cell of 48 formula units, stress-free: the number n changes"], "method": "Plane-wave PAW DFT in our DFT code, with static nuclei, in a neutral periodic cell of 48 formula units, Ga40Zn6Mo2N48. Structures were searched with the learned potential PET-MAD, which also proposed the steps, and relaxed on r²SCAN+rVV10's forces at the k-point (¼, ¼, ¼). Values in r²SCAN, PBEsol and LDA are each relaxed again in that functional, on its own lattice, and HSE06's are single points on the r²SCAN+rVV10 structures. Energies, gaps and charges are taken on four k-points that include Γ, after a search for lower electronic states, which also tries spin in the main method, and in the others if the gap is narrow. A gap is between the last filled and the first empty level there, a defect's included. The smooth cutoff is centred at 570 eV, or 510 eV in HSE06. The cell's size and c/a are free, and it keeps its hexagonal shape. The cations are in one fixed quasi-random arrangement. Coordinations are Hoppe's effective ones, with their weighted bond lengths. The dopants' and vacancies' sites aren't searched again in the reversed state, so it can differ in energy. Uniform reversal is a climbing elastic band on which the columns of atoms along c are held in step. The atoms are otherwise free. A barrier is its top over the starting state. That top wasn't tested for a second unstable direction, so a lower way may lie beside it. The polarisation is half the charge that a reversal moves along c, by Berry phases. Those phases, and the images' and the reversed state's energies, are at (¼, ¼, ¼). The steepest slope is the field along c at which the band's own path would run downhill throughout. Nothing is relaxed in a field, so it only estimates the intrinsic coercive field. Real films switch by nuclei and moving walls, at lower fields. The free path holds no atoms, and its barrier depends on the cell's size. It was searched with PET-MAD, on which its way between the saddles rests. The other methods have only the saddle that is highest in the main one.", "known_errors": ["The checks against measurements give mean differences, for r²SCAN+rVV10 unless another method is named. Our marks were set beforehand. A value's is in brackets, and changes between compositions or stresses have to be within 50% of their size, with 80% going the right way.", "The polarisation, against the remanent one of AlScN, AlBN, AlYN, AlGdN, GaScN and ZnMgO films: 7% off on 15 values (mark 10%); the changes are 37% off; 6 of 6 go the right way. This met our marks.", "The steepest slope of a uniform reversal's energy against its polarisation, in stress-free cells, against alloy films' coercive fields: 4.0 times as large on 9 values (mark 50%). This missed our marks. In clamped AlScN it's 6 times. Films switch by nuclei and moving walls.", "That slope's relative changes, against those of coercive fields: the changes are 39% off; 12 of 14 go the right way. This met our marks.", "Barriers have no measured values. Other dopants weren't checked, nor the effects of vacancies.", "VASP's r²SCAN+rVV10 differs by 1% on 6 barriers (of 228 meV per formula unit on average).", "In undoped crystals, on 24 barriers (of 409 meV per formula unit on average), the differences from the RPA are 3% for r²SCAN+rVV10, 4% for r²SCAN, 8% for PBEsol, 4% for LDA and 2% for HSE06.", "The free path is searched twice, the second time harder, and the lower sound one is kept. ", "Our DFT code warns that the Berry phases' mesh is coarse, but 2×2×4 k-points changed 7 polarisations by 0.2% at most.", "Another quasi-random arrangement of the dopants changed 12 uniform barriers by 4% on average, and 19 meV per formula unit at most."], "starting_state": {"r²SCAN+rVV10": {"a_A": 3.2, "c_A": 5.192, "c_over_a": 1.622, "mean_u": 0.378, "least_and_most_buckling_of_a_column_A": [0.54, 0.69], "volume_per_cation_site_A3": 23.03, "by_element": {"Ga": {"coordination": 3.9, "bond_A": 1.941, "bader_charge_e": 1.66}, "Zn": {"coordination": 3.9, "bond_A": 2.016, "bader_charge_e": 1.12}, "Mo": {"coordination": 3.9, "bond_A": 1.871, "bader_charge_e": 2.25}, "N": {"coordination": 3.9, "bond_A": 1.947, "bader_charge_e": -1.62}}}, "gap_eV": {"r²SCAN+rVV10": 0.7, "HSE06": 1.47}}, "uniform_reversal": {"by the layered hexagonal structure": {"motion": "Each buckled layer flattens, and buckles the other way.", "barrier_meV_per_formula_unit": {"r²SCAN+rVV10": 365.9, "r²SCAN": 372.4, "PBEsol": 346.1, "LDA": 359.2, "HSE06": 367.5}, "polarisation_uC_per_cm2": {"r²SCAN+rVV10": 132.1, "r²SCAN": 131.4, "PBEsol": 131.8, "LDA": 134.6}, "steepest_slope_as_a_field_there_and_back_MV_per_cm": {"r²SCAN+rVV10": [30.3, 31.1], "r²SCAN": [29.8, 30.4], "PBEsol": [28.7, 29.3], "LDA": [30.0, 30.6]}, "reversed_state's_energy_meV_per_formula_unit": {"r²SCAN+rVV10": 5.2, "r²SCAN": 5.2, "PBEsol": 5.1, "LDA": 5.3}, "r²SCAN+rVV10": {"anions'_mean_travel_against_the_cations_A": 1.269, "effective_charge_of_an_anion_over_that_travel_e": -2.99, "images": {"charge_switched_uC_per_cm2": [0.0, 7.0, 19.3, 39.6, 66.8, 98.4, 133.0, 166.5, 197.9, 224.9, 244.9, 257.2, 264.2], "energy_meV_per_formula_unit": [0.0, 20.3, 73.9, 157.0, 254.5, 334.7, 366.3, 336.6, 258.6, 162.8, 80.2, 25.5, 5.2], "largest_force_left_eV_per_A": 0.07}}, "top": {"r²SCAN+rVV10": {"a_A": 3.315, "c_A": 4.731, "c_over_a": 1.427, "mean_u": 0.5012, "least_and_most_buckling_of_a_column_A": [-0.03, 0.01], "volume_per_cation_site_A3": 22.51, "by_element": {"Ga": {"coordination": 3.6, "bond_A": 1.942, "bader_charge_e": 1.69}, "Zn": {"coordination": 3.5, "bond_A": 2.001, "bader_charge_e": 1.14}, "Mo": {"coordination": 3.6, "bond_A": 1.875, "bader_charge_e": 2.26}, "N": {"coordination": 3.5, "bond_A": 1.944, "bader_charge_e": -1.65}}}, "gap_eV": {"r²SCAN+rVV10": 0.87, "HSE06": 1.71}}}}, "lowest_free_path_found": {"search": "PET-MAD relaxed 10 paths, towards 1 reversed state. The one that was kept, by its r²SCAN+rVV10 top, began as the route by the layered hexagonal structure, taken as a moving front. It has 18 high summits in PET-MAD, of which r²SCAN+rVV10 refined 1.", "barrier_meV_per_formula_unit": {"r²SCAN+rVV10": 101.4, "r²SCAN": 96.5, "PBEsol": 95.2, "LDA": 101.9, "HSE06": 92.8}, "r²SCAN+rVV10": {"barrier_eV_per_cell": 4.87, "barrier_over_the_lowest_uniform_one": 0.28, "columns_at_the_top": {"under a fifth of the way": 5, "on their way": 1, "over four fifths of the way": 18}}, "top": {"r²SCAN+rVV10": {"a_A": 3.215, "c_A": 5.248, "c_over_a": 1.632, "mean_u": 0.5671, "least_and_most_buckling_of_a_column_A": [-0.69, 0.7], "volume_per_cation_site_A3": 23.48, "by_element": {"Ga": {"coordination": 3.8, "bond_A": 1.937, "bader_charge_e": 1.67}, "Zn": {"coordination": 3.8, "bond_A": 2.009, "bader_charge_e": 1.13}, "Mo": {"coordination": 3.9, "bond_A": 1.87, "bader_charge_e": 2.25}, "N": {"coordination": 3.8, "bond_A": 1.943, "bader_charge_e": -1.62}}}, "gap_eV": {"r²SCAN+rVV10": 0.65, "HSE06": 1.42}}}, "changes": {"from": "GaN, stress-free", "the barrier to uniform reversal by the layered hexagonal structure, in meV per formula unit": {"r²SCAN+rVV10": -124.3, "r²SCAN": -123.0, "PBEsol": -122.0, "LDA": -127.8, "HSE06": -122.2, "methods_agree_on_the_sign": "yes"}, "the barrier on the lowest free path found, in meV per formula unit": {"r²SCAN+rVV10": -24.8, "r²SCAN": -23.5, "PBEsol": -23.3, "LDA": -24.7, "HSE06": -23.6, "methods_agree_on_the_sign": "yes"}, "the polarisation that reverses by the layered hexagonal structure, in μC/cm²": {"r²SCAN+rVV10": -2.1, "r²SCAN": -2.1, "PBEsol": -1.9, "LDA": -2.0, "methods_agree_on_the_sign": "yes"}}, "r²SCAN+rVV10_structure_at_the_top_by_the_layered_hexagonal_structure": {"cell_A": [[9.944, 0.0, 0.0], [0.0, 11.483, 0.0], [0.0, 0.0, 9.462]], "fractional_positions": {"Ga": "0.0034 0.9994 0.9687; 0.1672 0.2529 0.9624; 0.0002 0.1654 0.2138; 0.1648 0.4144 0.2268; 0.0030 0.0021 0.4691; 0.1644 0.2512 0.4758; 0.9970 0.1664 0.7245; 0.1638 0.4174 0.7115; 0.0012 0.5005 0.9696; 0.1697 0.7473 0.9673; 0.0052 0.6677 0.2192; 0.1673 0.9147 0.2210; 0.9983 0.5006 0.4693; 0.1680 0.7494 0.4711; 0.9999 0.6694 0.7203; 0.1663 0.9150 0.7172; 0.3293 0.0021 0.9680; 0.4952 0.2518 0.9835; 0.3278 0.1640 0.2247; 0.4968 0.4142 0.2255; 0.4970 0.2503 0.4547; 0.3310 0.1633 0.7140; 0.3321 0.5005 0.9878; 0.4984 0.7434 0.9735; 0.4959 0.9169 0.2415; 0.5011 0.7436 0.4640; 0.4978 0.9161 0.6973; 0.8350 0.2543 0.9741; 0.6699 0.1650 0.2362; 0.6687 0.9983 0.4687; 0.8371 0.2546 0.4640; 0.6702 0.1668 0.7027; 0.8334 0.4187 0.7220; 0.6679 0.4995 0.9985; 0.8334 0.7435 0.9794; 0.8369 0.9156 0.2355; 0.6700 0.5011 0.4406; 0.8326 0.7440 0.4605; 0.6666 0.6736 0.7260; 0.8359 0.9145 0.7034", "Zn": "0.3296 0.0001 0.4695; 0.3332 0.6687 0.2235; 0.3313 0.5042 0.4440; 0.3354 0.6705 0.7149; 0.8383 0.4163 0.2183; 0.6638 0.6721 0.2158", "Mo": "0.5013 0.4166 0.7126; 0.6667 0.0005 0.9693", "N": "0.9995 0.9999 0.2110; 0.1649 0.2490 0.2212; 0.9976 0.1664 0.4698; 0.1627 0.4161 0.4822; 0.9972 0.0005 0.7281; 0.1649 0.2476 0.7183; 0.9998 0.1675 0.9694; 0.1678 0.4173 0.9562; 0.0055 0.5011 0.2178; 0.1643 0.7533 0.2228; 0.9988 0.6657 0.4673; 0.1616 0.9169 0.4715; 0.9993 0.5034 0.7227; 0.1610 0.7523 0.7169; 0.0010 0.6666 0.9729; 0.1661 0.9146 0.9674; 0.3344 0.0005 0.2000; 0.5007 0.2464 0.2208; 0.3334 0.1706 0.4733; 0.5076 0.4135 0.4836; 0.3360 0.9987 0.7385; 0.5022 0.2490 0.7212; 0.3331 0.1699 0.9662; 0.5026 0.4153 0.9565; 0.3330 0.4908 0.2122; 0.4995 0.7590 0.2015; 0.3358 0.6707 0.4764; 0.5067 0.9145 0.4676; 0.3432 0.4905 0.7252; 0.5052 0.7588 0.7377; 0.3322 0.6624 0.9620; 0.5101 0.9222 0.9690; 0.6676 0.9999 0.2066; 0.8324 0.2454 0.2147; 0.6672 0.1650 0.4688; 0.8304 0.4180 0.4895; 0.6682 0.0015 0.7315; 0.8309 0.2495 0.7251; 0.6636 0.1648 0.9686; 0.8306 0.4188 0.9520; 0.6604 0.4962 0.2219; 0.8379 0.7526 0.2178; 0.6671 0.6635 0.4871; 0.8336 0.9167 0.4679; 0.6568 0.5017 0.7209; 0.8350 0.7530 0.7237; 0.6688 0.6613 0.9559; 0.8268 0.9164 0.9701"}}, "run_times": ["one route's r²SCAN+rVV10 relaxations and elastic bands in our DFT code, with starts and steps from PET-MAD (96 atoms): 869 s on 8 vCPUs (Intel Xeon).", "a search for paths with PET-MAD, and its r²SCAN+rVV10 saddles in our DFT code, 2 runs (96 atoms): 2,982 to 6,036 s each on 16 vCPUs (AMD EPYC, Intel Xeon).", "r²SCAN+rVV10 single points in our DFT code, with a search for lower electronic states and Bader charges (96 atoms): 1,548 s on 8 vCPUs (AMD EPYC 9755).", "the phases, bands and saddle relaxed again in r²SCAN, in our DFT code, with steps from PET-MAD (96 atoms): 683 s on 8 vCPUs (AMD EPYC).", "r²SCAN single points in our DFT code, with a search for lower electronic states (96 atoms): 960 s on 8 vCPUs (Intel Xeon).", "the phases, bands and saddle relaxed again in PBEsol, in our DFT code, with steps from PET-MAD (96 atoms): 1,922 s on 8 vCPUs (Intel Xeon).", "PBEsol single points in our DFT code, with a search for lower electronic states (96 atoms): 383 s on 8 vCPUs (AMD EPYC).", "the phases, bands and saddle relaxed again in LDA, in our DFT code, with steps from PET-MAD (96 atoms): 647 s on 8 vCPUs (AMD EPYC).", "LDA single points in our DFT code, with a search for lower electronic states (96 atoms): 411 s on 8 vCPUs (AMD EPYC).", "HSE06 single points in our DFT code, with a search for lower electronic states (96 atoms): 167 s on one H100.", "r²SCAN+rVV10 single points in our DFT code, with a search for lower electronic states and Berry phases (96 atoms): 672 s on 8 vCPUs (Intel Xeon).", "r²SCAN single points in our DFT code, with a search for lower electronic states and Berry phases (96 atoms): 423 s on 8 vCPUs (AMD EPYC).", "PBEsol single points in our DFT code, with a search for lower electronic states and Berry phases (96 atoms): 261 s on 8 vCPUs (AMD EPYC 9755).", "LDA single points in our DFT code, with a search for lower electronic states and Berry phases (96 atoms): 501 s on 8 vCPUs (Intel Xeon)."]}